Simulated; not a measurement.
{"formula": "NdNiO2", "space_group": "P4/mmm", "property": "Bader charges", "method": {"name": "r²SCAN+U (U = 2.4 eV on Ni), with Bader's analysis of the density", "program": "our DFT code", "known_error": "In our tests on ten compounds of lanthanides with 4f in the core, our DFT code's charge on the lanthanide was 0.03 to 0.08 e higher than VASP's, and no other element's differed by more."}, "notes": ["A Bader charge is not an oxidation state: in a salt it's usually smaller, and in an alloy it also counts how the atoms share the space.", "Our own script averages the atoms' charges, and gives any maximum of the density on a bond between two like atoms of a non-metal or metalloid to those atoms.", "Electrons between the atoms, as in an electride, count as an atom's unless the density has a maximum there.", "The remaining notes are on the crystal's structure and ground state.", "Nd is calculated as trivalent, with its 4f electrons held in the core, so their moment and levels are left out. Its PAW file is pslibrary's, regenerated with an added f projector that was set by agreement with VASP.", "r²SCAN+U can choose the wrong magnetic order, or give one to a crystal that really has none."], "caution": "The crystal's structure or ground state is in some doubt; see the notes after the results.", "structure": {"cell": {"a": 3.948, "c": 3.251}, "sites": [["Nd", "1a", 0, 0, 0], ["Ni", "1d", 0.5, 0.5, 0.5], ["O", "2e", 0, 0.5, 0.5]], "relaxed_in": "r²SCAN+U (U = 2.4 eV on Ni)", "starting_structure": "a measured one from the Crystallography Open Database"}, "values": {"mean_charges_e": {"Nd": 2.09, "Ni": 0.66, "O": -1.37}, "mean_basin_volumes_Å3": {"Nd": 16.0, "Ni": 12.2, "O": 11.3}}, "ground_state": {"method": "r²SCAN+U", "program": "our DFT code", "energy_above_hull_meV_per_atom": 254, "magnetic_order_without_4f_moments": "antiferromagnetic"}, "notes_on_the_results": {"notes": ["The remaining notes are on the crystal's structure and ground state.", "The lowest calculated mixture of competing phases rests on the fitted energy of Ni, with which that metal's compounds are usually off by 0.1 eV for each of its atoms, and seldom by over 0.3. Alloys and other metal-rich compounds of Ni are left out in r²SCAN+U, and one of them might lower the mixture.", "The crystal comes out as a metal with its U, which suits insulators: a U favours moments, and an order of charges or orbitals that would open a gap can be missed."]}, "run_times": {"this_property": ["Our DFT code, r²SCAN+U single point with Bader charges (8 atoms, 882 k-points, spin-polarised): 59 s on 4 vCPUs (AMD EPYC)."]}}